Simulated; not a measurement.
{"formula": "LiCu2BP2O8(OH)2", "space_group": "P2_12_12_1", "property": "orbital make-up of the electronic states", "method": {"name": "r²SCAN+U (U = 3 eV on Cu), with Löwdin's projections of the states", "program": "our DFT code", "known_error": "In our tests on eleven compounds of Cr to Ni, VASP's U, which acts on other orbitals than our DFT code's, gave the d states 1 to 9 points more of the valence edge, in one made the lowest empty state another band's, and moved the d states' centre up by up to 0.4 eV and the anion's p down by up to 0.6 in the five where those were compared, while another choice of orbitals often changes a share by 10 to 60% of itself."}, "notes": ["Our DFT code projects the states on free atoms' orbitals, made orthogonal by Löwdin's method, and our own script averages over energy, so counts and shares are approximate.", "A shell's centre is the mean energy of the middle 80% of its filled states, over all its element's atoms, and its marks are the means around their 10% and 90% points. Its count includes its share of the bonds, so a formally empty shell has one too.", "What a shell has below the lowest energy that is counted, as in the 2s bands of N, O and F, is left out, so its count can be short.", "Energies are from the valence-band top, and states are counted down to −12 eV. A shell may have gaps between its marks, so its centre is a mean and needn't be a level. Weight in a distant band can pull a mark far out, and the centre too.", "The U lowers the filled states of the shell that it acts on and raises the empty ones, so these figures depend on its size.", "The shares of the highest filled and the lowest empty state are means over any states that are degenerate with them. Those within 0.3 eV can differ, since a flatter band nearby can outweigh that state.", "The rest of the states lies in shells that aren't named, such as most elements' outer s, or in no orbital, as between the atoms. Most metals' empty p shells aren't projected on, so their neighbours' counts and shares take in part of that weight.", "The remaining notes are on the crystal's structure and ground state.", "In our tests on ten oxides and oxychlorides of divalent Cu, the gap in r²SCAN with a U missed measured ones by 0.4 eV on average, and was from 1.0 too narrow to 0.4 too wide.", "r²SCAN+U can choose the wrong magnetic order, or give one to a crystal that really has none."], "caution": "The crystal's structure or ground state is in some doubt; see the notes after the results.", "structure": {"cell": {"a": 5.313, "b": 7.931, "c": 17.456}, "sites": [["Li", "4a", 0.2396, 0.1317, 0.4524], ["Cu", "4a", 0.0368, 0.8253, 0.1566], ["Cu", "4a", 0.0555, 0.1605, 0.0189], ["H", "4a", 0.0503, 0.1361, 0.1788], ["H", "4a", 0.1106, 0.1626, 0.7595], ["B", "4a", 0.2188, 0.4145, 0.7653], ["P", "4a", 0.0621, 0.4934, 0.9078], ["P", "4a", 0.2444, 0.5388, 0.6195], ["O", "4a", 0.0116, 0.5183, 0.5682], ["O", "4a", 0.0234, 0.4319, 0.8237], ["O", "4a", 0.0275, 0.5418, 0.2933], ["O", "4a", 0.0677, 0.6055, 0.1073], ["O", "4a", 0.1302, 0.2896, 0.1087], ["O", "4a", 0.1497, 0.5353, 0.7046], ["O", "4a", 0.1867, 0.3502, 0.953], ["O", "4a", 0.1972, 0.0362, 0.5591], ["O", "4a", 0.2258, 0.2428, 0.7357], ["O", "4a", 0.2346, 0.6486, 0.9078]], "relaxed_in": "r²SCAN+U (U = 3 eV on Cu)", "starting_structure": "a measured one from the Crystallography Open Database"}, "values": {"filled_shells": {"Cu 3d": {"electrons_per_atom": 9.2, "centre_eV": -3.14, "lower_mark_eV": -5.4, "upper_mark_eV": -1.2}, "H 1s": {"electrons_per_atom": 0.3, "centre_eV": -6.94, "lower_mark_eV": -8.4, "upper_mark_eV": -3.6}, "B 2p": {"electrons_per_atom": 1.1, "centre_eV": -6.44, "lower_mark_eV": -8.6, "upper_mark_eV": -3.4}, "P 3p": {"electrons_per_atom": 1.1, "centre_eV": -5.37, "lower_mark_eV": -7.4, "upper_mark_eV": -2.4}, "O 2p": {"electrons_per_atom": 5.1, "centre_eV": -3.25, "lower_mark_eV": -7.3, "upper_mark_eV": -0.6}}, "shares_within_0.3_eV_of_the_valence_band_top_percent": {"O 2p": 82, "Cu 3d": 16, "the rest": 2}, "shares_within_0.3_eV_of_the_conduction_band_bottom_percent": {"Cu 3d": 70, "O 2p": 22, "P 3p": 1, "the rest": 6}, "shares_of_the_highest_filled_state_percent": {"O 2p": 81, "Cu 3d": 17, "the rest": 2}, "shares_of_the_lowest_empty_state_percent": {"Cu 3d": 70, "O 2p": 22, "P 3p": 1, "the rest": 7}}, "ground_state": {"method": "r²SCAN+U", "program": "our DFT code", "energy_above_hull_meV_per_atom": 0, "magnetic_order": "antiferromagnetic", "kind_of_order_is_decided_in_this_method": false}, "notes_on_the_results": {"notes": ["The remaining notes are on the crystal's structure and ground state.", "The magnetic order is undecided, since the lowest states are too close to rank with confidence.", "The gap depends on the order: in r²SCAN+U and on the same k-points, another state, with a net moment of 0.5 μB per formula unit, has a gap that is 0.09 eV narrower.", "The electrons with a U may settle in several states, and this is the lowest that a search found in this cell."]}, "run_times": {"this_property": ["Our DFT code, r²SCAN+U single point with density of states (72 atoms, 60 k-points, 308-point k-mesh for the density of states, spin-polarised): 19 min on 16 vCPUs (AMD EPYC)."]}}